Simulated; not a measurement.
{"formula": "Zn4P6ON12", "space_group": "I-43m", "property": "point defect", "of": {"defect": "O on N's site"}, "method": {"name": "HSE06 supercell at one k-point, with the atoms held where r²SCAN left them after a search in PBEsol, and corrected for its size", "program": "VASP 6.6.1, with our DFT code for the band gap and the permittivities, and pydefect 0.10.1 for the correction", "known_error": "This sort of defect wasn't checked systematically, but donors' levels deeper than 0.1 eV were 0.3 eV from measured ones on average, and anion vacancies' 0.5 eV."}, "notes": ["Charges from +1 to −1 were calculated, in a supercell of 92 atoms whose images lie 11.3 Å apart. There, at one mean-value k-point, away from Γ, VASP relaxed eleven defect structures with PBEsol, and then, with r²SCAN, the best at each charge that the defect held. A relaxation stops, often at its first step in the second functional, once it is predicted to gain under 4 meV more in the first or 8 meV in the second, and that gain is counted. One that runs out of steps may have up to 50 meV left. The size correction (after Kumagai and Oba) uses a static permittivity of 8.6.", "Only the nearest neighbours are listed, so longer bonds may be left out.", "The remaining notes are on the crystal's structure and ground state.", "The gap in r²SCAN is typically 20 to 30% too narrow, by our tests."], "caution": "Some of these results are doubtful; see the notes after them.", "structure": {"cell": {"a": 8.023}, "sites": [["Zn", "8c", 0.1483, 0.1483, 0.1483], ["P", "12d", 0.25, 0.5, 0], ["O", "2a", 0, 0, 0], ["N", "24g", 0.1374, 0.1374, 0.4015]], "relaxed_in": "r²SCAN", "starting_structure": "a calculated one from the Materials Project"}, "values": {"host_band_gap_eV": 4.64, "stable_charges": null, "transition_levels": [{"charges": "+1/-1", "above_valence_band_eV": null, "below_conduction_band_eV": null}]}, "ground_state": {"method": "r²SCAN", "program": "our DFT code", "energy_above_hull_meV_per_atom": 0, "magnetic_order": "none"}, "notes_on_the_results": {"notes": ["VASP then ran HSE06 on four of the defect's structures and on the perfect cell, with the atoms held. Those are the states that were stable in r²SCAN or might become so, and the hybrid hasn't tested any other charge. The valence-band top is the perfect cell's highest level, moved by r²SCAN's step from its k-point to the true top, and the gap of 4.6 eV is HSE06's by our DFT code.", "As the Fermi level rises through the gap, the defect's charge seems to go from +1 to −1. (+1/−1) isn't settled: at a charge of 0, the study in r²SCAN, with self-interaction taken out, traps its electron, and the hybrid binds it less than that study does, and by under 0.6 eV if at all, on a structure from that study. Whatever that state's energy, the charges +1 and −1 cross 4.07 eV above the valence-band top and 0.57 eV below the conduction-band bottom, so the donor level is at least that deep. The charge of −1 may not be stable at all, since the state at a charge of 0 may lie lower.", "Counting from the valence-band top, the study from r²SCAN's energies, in the same gap, has (+1/0) at 3.70 eV; (0/−1) unsettled at 4.34 eV. That study's energy at a charge of 0 isn't plain r²SCAN's, whose self-interaction tends to spread a carrier. The trapped electron's energy is taken from its orbital, as calculated in the same structure without that carrier.", "At a charge of +1, it has 2 P at 1.65 Å, where N had 2 P at 1.63 Å and 1 Zn at 2.03 Å (of which 1 Zn is now 2.42 Å away). At a charge of −1, it has 1 P at 1.51 Å and 1 Zn at 1.96 Å, where N had 2 P at 1.63 Å and 1 Zn at 2.03 Å (of which 1 P is now 2.90 Å away), and one P atom has moved 1.1 Å away from the defect's site.", "With self-interaction taken out, the study in r²SCAN traps an electron 0.94 eV from the conduction-band bottom, at a charge of 0. Methods can differ by half an eV or more on such a carrier, even on one structure.", "These further numbers aren't settled. A state at a charge of 0 isn't counted, since a carrier is bound less than in r²SCAN with its self-interaction taken out. If it is counted, then by HSE06's own states, at +1, 0 and −1, the metastable (+1/0) lies 0.54 eV below the conduction-band bottom.", "HSE06 often makes so wide a gap too narrow, by a few tenths of an eV or, in the widest, by over 2 eV, so levels may lie further from one edge or both than is given, and one just inside the true gap may be missed."]}, "run_times": {"this_property": ["Our DFT code, r²SCAN single point (23 atoms, 32 k-points): 6 s on 4 vCPUs (Intel Xeon 6975P-C).", "Our DFT code, HSE06 single point with band energies (23 atoms, 3×3×3 k-mesh, bands at 4 k-points): 37 s on 16 vCPUs (AMD EPYC).", "Our DFT code, r²SCAN single point with band energies (23 atoms, 5×5×5 k-mesh, bands at 4 k-points): 12 s on 4 vCPUs (Intel Xeon 6975P-C).", "Our DFT code, r²SCAN DFPT Γ-point phonons, permittivity and Born charges with their ground state (23 atoms, 32 k-points, further k-points of its own for the field's response): 49 s on 16 vCPUs (AMD EPYC).", "pydefect, finite-size charge corrections, 15 runs: 2 to 4 s each on 4 vCPUs, summing to 34 s.", "Its runs, timed or not, include those on the perfect crystal, and the semilocal search for the defect's structures."]}}